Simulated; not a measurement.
{"formula": "Ca16Mg12Al", "space_group": "Cm", "property": "relaxed structure and formation energy", "method": {"name": "r²SCAN", "program": "dft", "known_error": "On alloys and other crystals with few anions or none in our tests, it missed measured formation enthalpies by 0.05 eV per atom and volumes by 1.5% on average. Its competing phases and elements may have used any of our builds. Put on one zero, their energies agreed within 0.13 meV per atom in nine of ten, but about one magnetic run in fifty ended in another state."}, "notes": ["A learned potential took the relaxation's first steps, and DFT finished it. No distortion of lower symmetry was looked for, except any that an order of spins or orbitals brings, so the crystal may be unstable against one.", "The hull is built from a list of measured and predicted phases of these elements, in the same method. Most of those were relaxed by a learned potential and then loosely by DFT, which in a few left the potential's cell as it was.", "The states at the Fermi level are averaged over about 0.1 eV.", "A label such as Ca1 counts that element's sites, in the structure's order.", "The formation energy is relative to fcc Ca, hcp Mg and fcc Al.", "Our list of phases has no other structure of this formula, so none was compared."], "structure": {"cell": {"a": 12.353, "b": 17.068, "c": 10.708, "beta": 123.91}, "sites": [["Ca", "2a", 0, 0, 0], ["Ca", "2a", 0.0132, 0, 0.3518], ["Ca", "2a", 0.2995, 0, 0.0368], ["Ca", "2a", 0.3891, 0, 0.6596], ["Ca", "4b", 0.0314, 0.3076, 0.6544], ["Ca", "4b", 0.0534, 0.3833, 0.3616], ["Ca", "4b", 0.2079, 0.2056, 0.0233], ["Ca", "4b", 0.3303, 0.3225, 0.3472], ["Ca", "4b", 0.3561, 0.3441, 0.7507], ["Ca", "4b", 0.4475, 0.1488, 0.9384], ["Mg", "2a", 0.6533, 0, 0.171], ["Mg", "2a", 0.8391, 0, 0.5409], ["Mg", "4b", 0.0016, 0.1885, 0.1603], ["Mg", "4b", 0.1047, 0.0947, 0.6981], ["Mg", "4b", 0.1915, 0.1872, 0.5156], ["Mg", "4b", 0.2364, 0.4104, 0.9765], ["Mg", "4b", 0.26, 0.0943, 0.3179], ["Al", "2a", 0.6752, 0, 0.6867]], "relaxed_in": "r²SCAN", "before_relaxation": {"source": "a calculated one from the Alexandria database", "space_group": "Cm", "cell": {"a": 12.325, "b": 17.073, "c": 10.664, "beta": 123.76}, "sites": [["Ca", "2a", 0, 0, 0], ["Ca", "2a", 0.0119, 0, 0.3521], ["Ca", "2a", 0.3024, 0, 0.0378], ["Ca", "2a", 0.3849, 0, 0.6635], ["Ca", "4b", 0.0287, 0.3088, 0.6557], ["Ca", "4b", 0.0524, 0.3832, 0.3625], ["Ca", "4b", 0.2063, 0.2039, 0.0233], ["Ca", "4b", 0.3295, 0.3226, 0.3482], ["Ca", "4b", 0.3531, 0.3445, 0.7484], ["Ca", "4b", 0.4488, 0.1508, 0.9417], ["Mg", "2a", 0.6523, 0, 0.1721], ["Mg", "2a", 0.8362, 0, 0.5392], ["Mg", "4b", 0.001, 0.1875, 0.1615], ["Mg", "4b", 0.1028, 0.0943, 0.6994], ["Mg", "4b", 0.1895, 0.1877, 0.5177], ["Mg", "4b", 0.236, 0.4101, 0.9773], ["Mg", "4b", 0.2605, 0.0938, 0.3212], ["Al", "2a", 0.6699, 0, 0.6848]]}}, "values": {"formation_energy_eV_per_atom": -0.042, "energy_above_hull_meV_per_atom": 63, "cohesive_energy_eV_per_atom": 2.02, "band_gap_eV": 0.0, "states_at_fermi_level_per_eV_per_atom": 0.78, "unenhanced_sommerfeld_coefficient_mJ_per_K2_per_mol_of_atoms": 1.84, "density_g_per_cm3": 1.7, "volume_Å3_per_atom": 32.31, "magnetic_order": "none", "dimensions_of_bonding": 3, "is_polar": true, "nearest_neighbours_Å": {"Mg–Mg": 3.06, "Mg–Al": 3.15, "Ca–Al": 3.29, "Ca–Mg": 3.41, "Ca–Ca": 3.47}, "neighbours": {"Ca1": "4 Ca (2 at 3.47, 1 at 3.49 and 1 at 3.68 Å), 6 Mg (2 at 3.48, 2 at 3.51 and 2 at 3.64 Å) and 1 Al at 3.51 Å", "Ca2": "12 Mg at 3.60 to 3.85 Å and 4 Ca (1 at 3.68, 2 at 3.76 and 1 at 3.92 Å)", "Ca3 and Ca10": "5 Mg at 3.44 to 3.87 Å and 7 Ca at 3.49 to 3.99 Å", "Ca4": "1 Al at 3.38 Å, 8 Mg at 3.47 to 4.09 Å and 5 Ca (2 at 3.67, 2 at 3.74 and 1 at 3.92 Å)", "Ca5 and Ca6": "5 Mg at 3.41 to 3.82 Å, 7 Ca at 3.54 to 4.05 Å and 1 Al at 3.54 to 3.66 Å", "Ca7": "5 Mg at 3.42 to 3.59 Å and 7 Ca at 3.53 to 4.05 Å", "Ca8": "5 Ca at 3.53 to 4.17 Å and 9 Mg at 3.59 to 4.08 Å", "Ca9": "1 Al at 3.29 Å, 5 Mg at 3.41 to 3.74 Å and 7 Ca at 3.47 to 4.17 Å", "Mg1": "3 Mg (2 at 3.18 and 1 at 3.29 Å) and 8 Ca at 3.47 to 3.76 Å", "Mg2": "3 Mg (2 at 3.17 and 1 at 3.29 Å), 1 Al at 3.17 Å and 7 Ca at 3.41 to 3.69 Å", "Mg3 and Mg7": "3 Mg at 3.10 to 3.22 Å and 8 Ca at 3.41 to 3.96 Å", "Mg4": "3 Mg (1 at 3.13, 1 at 3.17 and 1 at 3.23 Å) and 7 Ca at 3.44 to 3.71 Å", "Mg5": "3 Mg (1 at 3.11, 1 at 3.13 and 1 at 3.17 Å) and 9 Ca at 3.46 to 3.87 Å [distorted icosahedron]", "Mg6": "3 Mg (1 at 3.06, 1 at 3.18 and 1 at 3.20 Å), 1 Al at 3.15 Å and 8 Ca at 3.41 to 4.00 Å [distorted icosahedron]", "Al": "3 Mg (2 at 3.15 and 1 at 3.17 Å) and 8 Ca at 3.29 to 3.66 Å"}, "lowest_mixture_of_other_formulas": [{"formula": "CaMg2", "space_group": "P6_3/mmc", "share_of_atoms": 0.621, "formation_energy_eV_per_atom": -0.131, "structure_is_from": "the Materials Project"}, {"formula": "Ca", "share_of_atoms": 0.253}, {"formula": "Ca8Al3", "space_group": "P-1", "share_of_atoms": 0.126, "formation_energy_eV_per_atom": -0.185, "structure_is_from": "the Materials Project"}], "energy_above_that_mixture_meV_per_atom": 63}, "notes_on_the_results": {"notes": ["No lower state came from starting with parallel or opposed spins."]}, "run_times": {"relaxation_and_ground_state": ["The learned potential PET-MAD, first guess at the structure, which DFT may not use (29 atoms): 13 s on 4 vCPUs (AMD EPYC).", "r²SCAN single point, 10 runs: from 29 s (29 atoms, 36 k-points, light settings) to 6.6 min (29 atoms, 36 k-points, spin-polarised, light settings) on 16 vCPUs (Intel Xeon), summing to 22 min.", "r²SCAN relaxation (29 atoms, 45 k-points, 4 steps): 58 s on 16 vCPUs (Intel Xeon).", "r²SCAN single point with band energies (29 atoms, 60 k-points, bands at 94 k-points): 72 s on 16 vCPUs (AMD EPYC).", "Together these used 6.4 vCPU-hours."]}}